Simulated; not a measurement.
{"series": "GaN with n In on cation sites, in a cell of 48 formula units, as a film at +2% strain", "what_changes": "the number n", "about": "These values are gathered from the members' own records, and the series may have further members that aren't given here. A pair of members is compared in the methods that have both. The methods disagree on it if two put it in opposite orders, each by more than any stated margin, and it's otherwise too close to tell if one is within that margin. Signs are counted likewise. A percentage is null where the mean size is within the margin. Agreement between methods doesn't show that they're right.", "quantities": [{"quantity": "the wurtzite phase's gap, in eV", "methods_and_checks": ["DFT, from structures that the learned potential PET-MAD proposed. Each semilocal functional has its own relaxations, and any other method is a single point on those of r²SCAN+rVV10. A film is a bulk cell, strained from its own composition's stress-free wurtzite phase. The gap counts a defect's level. The nearest checks against measurements follow. The HSE06 gap, against AlScN, AlBN, AlYN and ZnMgO films: 12% off on 13 values (mark 10%); the changes are 39% off; 7 of 8 go the right way. This missed our marks."], "members": [{"member": "n = 0 (Ga48N48)", "r²SCAN+rVV10": 2.12, "r²SCAN": 2.11, "PBEsol": 1.66, "LDA": 1.9, "HSE06": 3.0, "G₀W₀@r²SCAN": 3.29}, {"member": "n = 4 (Ga44In4N48)", "r²SCAN+rVV10": 1.84, "r²SCAN": 1.83, "PBEsol": 1.4, "LDA": 1.63, "HSE06": 2.7}, {"member": "n = 8 (Ga40In8N48)", "r²SCAN+rVV10": 1.6, "r²SCAN": 1.59, "PBEsol": 1.18, "LDA": 1.39, "HSE06": 2.44}, {"member": "n = 16 (Ga32In16N48)", "r²SCAN+rVV10": 1.17, "r²SCAN": 1.17, "PBEsol": 0.79, "LDA": 0.97, "HSE06": 1.97}], "agreement": {"margin": 0.03, "all methods": {"on_each_member's_sign": {"agree": 4, "disagree": 0}, "on_each_pair's_order": {"agree": 6, "disagree": 0}}, "r²SCAN against r²SCAN+rVV10": {"on_each_member's_sign": {"agree": 4, "disagree": 0}, "on_each_pair's_order": {"agree": 6, "disagree": 0}, "mean_difference": -0.0075, "mean_absolute_difference_as_percent_of_the_mean_size": 0.4, "mean_absolute_difference_in_changes_between_members_as_percent_of_their_mean_size": 1.0}, "PBEsol against r²SCAN+rVV10": {"on_each_member's_sign": {"agree": 4, "disagree": 0}, "on_each_pair's_order": {"agree": 6, "disagree": 0}, "mean_difference": -0.425, "mean_absolute_difference_as_percent_of_the_mean_size": 25.3, "mean_absolute_difference_in_changes_between_members_as_percent_of_their_mean_size": 8.4}, "LDA against r²SCAN+rVV10": {"on_each_member's_sign": {"agree": 4, "disagree": 0}, "on_each_pair's_order": {"agree": 6, "disagree": 0}, "mean_difference": -0.21, "mean_absolute_difference_as_percent_of_the_mean_size": 12.5, "mean_absolute_difference_in_changes_between_members_as_percent_of_their_mean_size": 1.9}, "HSE06 against r²SCAN+rVV10": {"on_each_member's_sign": {"agree": 4, "disagree": 0}, "on_each_pair's_order": {"agree": 6, "disagree": 0}, "mean_difference": 0.845, "mean_absolute_difference_as_percent_of_the_mean_size": 50.2, "mean_absolute_difference_in_changes_between_members_as_percent_of_their_mean_size": 8.4}}}, {"quantity": "the barrier to uniform reversal by the layered hexagonal structure, in meV per formula unit", "methods_and_checks": ["DFT, from structures that the learned potential PET-MAD proposed. Each semilocal functional has its own relaxations, and any other method is a single point on those of r²SCAN+rVV10. A film is a bulk cell, strained from its own composition's stress-free wurtzite phase. A barrier is its top over the starting state, so it leaves out the larger climb from any lower structure on the way. Barriers have no measured values. The nearest checks against measurements follow, for r²SCAN+rVV10. The steepest slope of a uniform reversal's energy against its polarisation, in stress-free cells, against alloy films' coercive fields: 4.0 times as large on 9 values (mark 50%). This missed our marks. In clamped AlScN it's 6 times. Films switch by nuclei and moving walls. That slope's relative changes, against those of coercive fields: the changes are 39% off; 12 of 14 go the right way. This met our marks."], "members": [{"member": "n = 0 (Ga48N48)", "r²SCAN+rVV10": 486.6, "r²SCAN": 486.4, "PBEsol": 464.2, "LDA": 485.2, "HSE06": 491.6, "RPA@r²SCAN": 494.3}, {"member": "n = 4 (Ga44In4N48)", "r²SCAN+rVV10": 470.7, "r²SCAN": 469.8, "PBEsol": 450.5, "LDA": 471.0, "HSE06": 476.3}, {"member": "n = 8 (Ga40In8N48)", "r²SCAN+rVV10": 457.1, "r²SCAN": 456.0, "PBEsol": 438.1, "LDA": 458.4, "HSE06": 463.5}, {"member": "n = 16 (Ga32In16N48)", "r²SCAN+rVV10": 424.5, "r²SCAN": 423.2, "PBEsol": 409.1, "LDA": 428.5, "HSE06": 433.0}], "agreement": {"margin": 2.0, "all methods": {"on_each_member's_sign": {"agree": 4, "disagree": 0}, "on_each_pair's_order": {"agree": 6, "disagree": 0}}, "r²SCAN against r²SCAN+rVV10": {"on_each_member's_sign": {"agree": 4, "disagree": 0}, "on_each_pair's_order": {"agree": 6, "disagree": 0}, "mean_difference": -0.875, "mean_absolute_difference_as_percent_of_the_mean_size": 0.2, "mean_absolute_difference_in_changes_between_members_as_percent_of_their_mean_size": 1.8}, "PBEsol against r²SCAN+rVV10": {"on_each_member's_sign": {"agree": 4, "disagree": 0}, "on_each_pair's_order": {"agree": 6, "disagree": 0}, "mean_difference": -19.2, "mean_absolute_difference_as_percent_of_the_mean_size": 4.2, "mean_absolute_difference_in_changes_between_members_as_percent_of_their_mean_size": 11.1}, "LDA against r²SCAN+rVV10": {"on_each_member's_sign": {"agree": 4, "disagree": 0}, "on_each_pair's_order": {"agree": 6, "disagree": 0}, "mean_difference": 1.05, "mean_absolute_difference_as_percent_of_the_mean_size": 0.4, "mean_absolute_difference_in_changes_between_members_as_percent_of_their_mean_size": 8.6}, "HSE06 against r²SCAN+rVV10": {"on_each_member's_sign": {"agree": 4, "disagree": 0}, "on_each_pair's_order": {"agree": 6, "disagree": 0}, "mean_difference": 6.38, "mean_absolute_difference_as_percent_of_the_mean_size": 1.4, "mean_absolute_difference_in_changes_between_members_as_percent_of_their_mean_size": 5.7}}}, {"quantity": "the barrier on the lowest free path found, in meV per formula unit", "methods_and_checks": ["DFT, from structures that the learned potential PET-MAD proposed. Each semilocal functional has its own relaxations, and any other method is a single point on those of r²SCAN+rVV10. A film is a bulk cell, strained from its own composition's stress-free wurtzite phase. A barrier is its top over the starting state, so it leaves out the larger climb from any lower structure on the way. On a free path the rows of atoms needn't reverse in step, so its barrier depends on the cell's size. The main method is r²SCAN+rVV10. The other methods have only the saddle that is highest in the main one. Barriers have no measured values. The nearest checks against measurements follow, for r²SCAN+rVV10. The steepest slope of a uniform reversal's energy against its polarisation, in stress-free cells, against alloy films' coercive fields: 4.0 times as large on 9 values (mark 50%). This missed our marks. In clamped AlScN it's 6 times. Films switch by nuclei and moving walls. That slope's relative changes, against those of coercive fields: the changes are 39% off; 12 of 14 go the right way. This met our marks."], "members": [{"member": "n = 0 (Ga48N48)", "r²SCAN+rVV10": 114.9, "r²SCAN": 109.5, "PBEsol": 107.8, "LDA": 115.0, "HSE06": 108.0}, {"member": "n = 4 (Ga44In4N48)", "r²SCAN+rVV10": 106.7, "r²SCAN": 101.3, "PBEsol": 100.1, "LDA": 107.0, "HSE06": 99.8}, {"member": "n = 8 (Ga40In8N48)", "r²SCAN+rVV10": 107.0, "r²SCAN": 101.6, "PBEsol": 100.1, "LDA": 107.0, "HSE06": 100.3}, {"member": "n = 16 (Ga32In16N48)", "r²SCAN+rVV10": 100.8, "r²SCAN": 94.5, "PBEsol": 93.7, "LDA": 100.6, "HSE06": 92.0}], "agreement": {"margin": 2.0, "all methods": {"on_each_member's_sign": {"agree": 4, "disagree": 0}, "on_each_pair's_order": {"agree": 5, "disagree": 0, "too_close_to_tell": 1}}, "r²SCAN against r²SCAN+rVV10": {"on_each_member's_sign": {"agree": 4, "disagree": 0}, "on_each_pair's_order": {"agree": 5, "disagree": 0, "too_close_to_tell": 1}, "mean_difference": -5.63, "mean_absolute_difference_as_percent_of_the_mean_size": 5.2, "mean_absolute_difference_in_changes_between_members_as_percent_of_their_mean_size": 6.3}, "PBEsol against r²SCAN+rVV10": {"on_each_member's_sign": {"agree": 4, "disagree": 0}, "on_each_pair's_order": {"agree": 5, "disagree": 0, "too_close_to_tell": 1}, "mean_difference": -6.93, "mean_absolute_difference_as_percent_of_the_mean_size": 6.5, "mean_absolute_difference_in_changes_between_members_as_percent_of_their_mean_size": 4.0}, "LDA against r²SCAN+rVV10": {"on_each_member's_sign": {"agree": 4, "disagree": 0}, "on_each_pair's_order": {"agree": 5, "disagree": 0, "too_close_to_tell": 1}, "mean_difference": 0.05, "mean_absolute_difference_as_percent_of_the_mean_size": 0.1, "mean_absolute_difference_in_changes_between_members_as_percent_of_their_mean_size": 3.8}, "HSE06 against r²SCAN+rVV10": {"on_each_member's_sign": {"agree": 4, "disagree": 0}, "on_each_pair's_order": {"agree": 5, "disagree": 0, "too_close_to_tell": 1}, "mean_difference": -7.33, "mean_absolute_difference_as_percent_of_the_mean_size": 6.8, "mean_absolute_difference_in_changes_between_members_as_percent_of_their_mean_size": 14.8}}}, {"quantity": "the polarisation that reverses by the layered hexagonal structure, in μC/cm²", "methods_and_checks": ["DFT, from structures that the learned potential PET-MAD proposed. Each semilocal functional has its own relaxations, and any other method is a single point on those of r²SCAN+rVV10. A film is a bulk cell, strained from its own composition's stress-free wurtzite phase. The nearest checks against measurements follow, for r²SCAN+rVV10. The polarisation, against the remanent one of AlScN, AlBN, AlYN, AlGdN, GaScN and ZnMgO films: 7% off on 15 values (mark 10%); the changes are 37% off; 6 of 6 go the right way. This met our marks."], "members": [{"member": "n = 0 (Ga48N48)", "r²SCAN+rVV10": 126.8, "r²SCAN": 126.2, "PBEsol": 126.3, "LDA": 128.9}, {"member": "n = 4 (Ga44In4N48)", "r²SCAN+rVV10": 123.9, "r²SCAN": 123.5, "PBEsol": 123.7, "LDA": 126.1}, {"member": "n = 8 (Ga40In8N48)", "r²SCAN+rVV10": 121.2, "r²SCAN": 120.8, "PBEsol": 121.1, "LDA": 123.5}, {"member": "n = 16 (Ga32In16N48)", "r²SCAN+rVV10": 116.2, "r²SCAN": 115.8, "PBEsol": 116.3, "LDA": 118.6}], "agreement": {"margin": 0.3, "all methods": {"on_each_member's_sign": {"agree": 4, "disagree": 0}, "on_each_pair's_order": {"agree": 6, "disagree": 0}}, "r²SCAN against r²SCAN+rVV10": {"on_each_member's_sign": {"agree": 4, "disagree": 0}, "on_each_pair's_order": {"agree": 6, "disagree": 0}, "mean_difference": -0.45, "mean_absolute_difference_as_percent_of_the_mean_size": 0.4, "mean_absolute_difference_in_changes_between_members_as_percent_of_their_mean_size": 1.7}, "PBEsol against r²SCAN+rVV10": {"on_each_member's_sign": {"agree": 4, "disagree": 0}, "on_each_pair's_order": {"agree": 6, "disagree": 0}, "mean_difference": -0.175, "mean_absolute_difference_as_percent_of_the_mean_size": 0.2, "mean_absolute_difference_in_changes_between_members_as_percent_of_their_mean_size": 5.5}, "LDA against r²SCAN+rVV10": {"on_each_member's_sign": {"agree": 4, "disagree": 0}, "on_each_pair's_order": {"agree": 6, "disagree": 0}, "mean_difference": 2.25, "mean_absolute_difference_as_percent_of_the_mean_size": 1.8, "mean_absolute_difference_in_changes_between_members_as_percent_of_their_mean_size": 2.9}}}]}